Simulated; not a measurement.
{"formula": "K2ZnS2", "space_group": "Ibam", "property": "effective masses", "method": {"name": "r²SCAN+rVV10 without spin–orbit coupling or phonons, as the bare bands' conductivity masses, averaged over each edge's carriers at 300 K", "program": "The DFT code and BoltzTraP2 26.3.1", "known_error": "We have no test on bands as narrow as its holes', whose masses depend strongly on the functional, and whose real carriers often hop as small polarons, while in our tests the electrons' masses of 12 semiconductors were 8% off HSE06's."}, "notes": ["A carrier's mass is the harmonic mean over directions.", "The distance to the next band is the least at one k-point, among the states within 0.1 eV of the edge.", "The remaining notes are on the crystal's structure and ground state.", "The gap in r²SCAN+rVV10 is typically 20 to 30% too narrow, by our tests."], "values": {"electron_mass_mₑ": 0.31, "electron_masses_by_direction_mₑ": {"along c": 0.29, "along a": 0.31, "along b": 0.34}, "electron_density_of_states_mass_mₑ": 0.31, "effective_density_of_conduction_states_at_300_K_per_cm3": 4.3e+18, "conduction_bottom_at": "Γ", "distance_to_the_next_conduction_band_eV": 1.12, "hole_mass_mₑ": 3.3, "hole_masses_by_direction_mₑ": {"along a": 2.8, "along b": 3.1, "along c": 4.6}, "hole_density_of_states_mass_mₑ": 5.7, "effective_density_of_valence_states_at_300_K_per_cm3": 3.4e+20, "valence_top_at": "Γ", "distance_to_the_next_valence_band_eV": 0.0}, "structure": {"cell": {"a": 6.643, "b": 12.581, "c": 6.132}, "sites": [["K", "8j", 0.1677, 0.3542, 0], ["Zn", "4a", 0, 0, 0.25], ["S", "8j", 0.1896, 0.1028, 0]], "relaxed_in": "r²SCAN+rVV10", "starting_structure": "a calculated one from the Materials Project"}, "ground_state": {"method": "r²SCAN+rVV10", "program": "dft", "energy_above_hull_meV_per_atom": 0, "magnetic_order": "none"}, "run_times": {"this_property": ["r²SCAN+rVV10 single point with band energies (10 atoms, 32 k-points, bands at 48 k-points): 12 s on 4 vCPUs (Intel Xeon).", "r²SCAN+rVV10 single point with band energies, 5 runs (10 atoms, 32 k-points): from 6 s (bands at 60 k-points) to 36 s (bands at 320 k-points) on 16 vCPUs, summing to 86 s.", "BoltzTraP2, band interpolation and Boltzmann transport (10 atoms, 5 bands, 603 irreducible k-points): 16 s on 4 vCPUs (Intel Xeon).", "Together these used 25 vCPU-minutes."]}}